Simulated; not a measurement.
{"formula": "Ba4FeRuO8", "space_group": "Cmmm", "property": "magnetocrystalline anisotropy and orbital moments", "method": {"name": "r²SCAN with spin–orbit coupling, in the projected form, by second variation, without the spins' canting", "program": "dft", "known_error": "On insulators with first-row d³ or high-spin d⁵ ions in our tests, it missed the measured anisotropy by up to 0.35 meV per magnetic atom. On eight of those in the DFT code, second variation missed by up to 0.13 meV, which was half of that crystal's measured value, and gave the wrong sign for one with a tiny anisotropy. r²SCAN has no unique form for spins that can tilt. On 60 random magnets with small cells, in the DFT code but with older PAW data and coarser k-meshes, the spin–orbit part in its multicollinear form, which we trust less, differed from the projected form's by a median of 21%, and had the other sign for 6."}, "notes": ["These values belong to the calculated collinear order, which may well not be the real one, and another order would have others.", "With 4d and 5d ions we have set three insulators against measurements, whose sizes are uncertain by a factor of two or three. For SrRu₂O₆ and NaOsO₃ r²SCAN gave the measured easy axis, but a smaller size, by up to about five times, or fifteen with canting left out. For (NH₄)₂ReF₆, with rubidium standing in for its ammonium, it gave about twice the size that a powder's susceptibility suggests, and the other sign.", "The anisotropy is for 0 K, and includes the dipolar energy. We haven't tested the orbital moments against measurements.", "An element's sites are numbered as they come in the structure.", "The remaining notes are on the crystal's structure and ground state.", "r²SCAN+U can choose the wrong magnetic order, or give one to a crystal that really has none."], "caution": "Some of these results are doubtful; see the notes after them.", "values": {"anisotropy_constant_MJ_per_m3": 0.013, "anisotropy_energy_meV_per_magnetic_atom": 0.009, "easy_axis": "[0.16 1 0]", "hard_axis": "[1 −0.03 0]", "direction_is_clear_of_the_known_error": false, "orbital_moments_μB": {"spins along [0.16 1 0]": {"Fe": 0.021, "Ru": -0.006, "O2": -0.003, "O3": 0.007}, "spins along c": {"Fe": 0.02, "Ru": -0.009, "O2": 0.008, "O3": 0.002}}}, "structure": {"cell": {"a": 5.717, "b": 13.232, "c": 5.722}, "sites": [["Ba", "4i", 0, 0.3552, 0], ["Ba", "4j", 0, 0.1434, 0.5], ["Fe", "2a", 0, 0, 0], ["Ru", "2c", 0.5, 0, 0.5], ["O", "4i", 0, 0.1508, 0], ["O", "4j", 0, 0.3494, 0.5], ["O", "8o", 0.2566, 0, 0.258]], "relaxed_in": "r²SCAN+U (U = 2.5 eV on Fe)", "starting_structure": "a guess, made by putting other elements into another crystal's structure, and relaxing or resizing it with learned potentials"}, "ground_state": {"method": "r²SCAN+U", "program": "dft", "energy_above_hull_meV_per_atom": 0, "magnetic_order": "antiferromagnetic"}, "notes_on_the_results": {"notes": ["In the calculated order, spins are opposed in half of the Fe–Ru pairs at 4.04 Å and in half of the Fe–Fe pairs at 5.72 Å. The real crystal's pattern can be another.", "Spin–orbit coupling is added to the collinear state by second variation. In r²SCAN the spin moments within atomic spheres are Fe ±3.82; Ru ±1.53; O1 ±0.16; O2 ±0.12; O3 ±0.19 and ±0.05 μB. This calculation leaves out the U, so its moments and gap differ from the ground state's. The magnetic atoms are taken to be those of Fe and Ru. Without spin–orbit coupling, and on a rough k-mesh, the gap is about 0.8 eV.", "The easiest direction comes out as [0.16 1 0]. Spins along c cost 0.0090 meV per magnetic atom more, and along [1 −0.03 0], the hardest, 0.0615. The barrier between the first two is K = 0.0133 MJ/m³, to within about 0.0001 from the k-points and their smearing. K is less than semilocal functionals usually miss by in an insulator, so which direction is easier isn't settled. The order has less symmetry than the crystal, and this is for the domain whose spins are reversed by the shortest step along [1 −1 0] and kept by that along [110].", "In meV per magnetic atom, the energy along c less that along [0.16 1 0] is made of +0.0094 from spin–orbit coupling in second variation and −0.0005 from the dipolar fields between the atoms (without a sample's shape). Half the change in each element's spin–orbit energy is Ba +0.0038, Fe +0.0692, Ru −0.0476, O −0.0183. That splits what two elements cause together equally between them, and would add up to the first part if second order were exact.", "Orbital moments are means over a site's atoms, projected on orthogonalised (Löwdin) atomic orbitals, in second variation, and positive where parallel to the atom's spin.", "The elements' parts nearly cancel, so second variation may be far off a self-consistent result.", "The dipolar part is summed over the spin density of the run without spin–orbit coupling. It leaves out each atom's field on itself, taking an atom to be all the points that lie nearest to it. With touching spheres as the atoms, it would be −0.0033 meV per magnetic atom, in place of −0.0005.", "In its projected form, r²SCAN sees the spin density only along the direction that is being tested, so a tilt of the spins away from that direction has no exchange field. Symmetry lets the spins cant when they lie along some of these directions. The projected form leaves out the energy of that canting, which can exceed the whole anisotropy, and reverse its sign. Second variation in the multicollinear form, which includes canting but can also give an ion a false anisotropy, above all one of spin ½, would make the whole energy along c less that along [0.16 1 0] +0.150 meV per magnetic atom, in place of +0.009.", "The finest k-mesh has 288 points, with a smearing of 0.05 eV. The directions are compared by their free energies at that smearing. The PAW data and the cutoff, of 594 eV, are the defaults of the DFT code.", "The remaining notes are on the crystal's structure and ground state.", "In its magnetic order, a distortion shifts atoms by up to 0.03 Å, which is averaged out in the structure that is given.", "The crystal has moments on Ru, which has no U, and in our tests on such compounds the gap in r²SCAN+U was typically a third of HSE06's.", "The ground state leaves out spin–orbit coupling, which is strong on Ru, and can change or remove the moments, and with them the order and any gap."]}, "run_times": {"this_property": ["r²SCAN single point, 2 runs (28 atoms, spin-polarised): 31 s (24 k-points) and 39 s (36 k-points) on 8 vCPUs (Intel Xeon).", "NumPy and SciPy, dipolar sum over the spin density: 20 s on 8 vCPUs (Intel Xeon).", "r²SCAN single point with force-theorem magnetic anisotropy, continued from the converged state, 3 runs (28 atoms, 36 k-points, spin-polarised): from 1.9 min to 8.3 min (288-point k-mesh for the non-self-consistent bands) on 8 vCPUs (Intel Xeon), summing to 17 min.", "Together these used 2.4 vCPU-hours."]}}